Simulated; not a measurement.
{"formula": "Sr2MnRh3Sb4", "space_group": "P-4m2", "property": "Bader charges", "method": {"name": "r²SCAN, with Bader's analysis of the density", "program": "our DFT code", "known_error": "In our tests on over 100 crystals, our DFT code's and VASP's mean charges of an element differed by 0.01 e in the median, and by about 0.3 e at most, in perchlorates, where our DFT code's match a calculation with all the electrons."}, "notes": ["Sites are numbered by element in the order of the structure's list, and are given only where an element's atoms differ by 0.05 e or more.", "A Bader charge is not an oxidation state: in a salt it's usually smaller, and in an alloy it also counts how the atoms share the space.", "Our own script averages the atoms' charges, and gives any maximum of the density on a bond between two like atoms of a non-metal or metalloid to those atoms.", "Electrons between the atoms, as in an electride, count as an atom's unless the density has a maximum there.", "The values leave out spin–orbit coupling.", "The remaining notes are on the crystal's structure and ground state.", "r²SCAN can give a metal moments that are too large, or that the real one lacks, and can choose the wrong order."], "values": {"mean_charges_e": {"Sr": 1.41, "Mn": 0.61, "Rh": -0.84, "Sb": -0.23}, "charges_of_unlike_sites_e": {"Rh1": -0.74, "Rh2": -0.88, "Sb1": 0.12, "Sb2": 0.13, "Sb3": -0.59}, "mean_basin_volumes_Å3": {"Sr": 19.1, "Mn": 15.5, "Rh": 22.8, "Sb": 26.2}}, "structure": {"cell": {"a": 4.592, "c": 10.77}, "sites": [["Sr", "2g", 0, 0.5, 0.2518], ["Mn", "1a", 0, 0, 0], ["Rh", "1b", 0.5, 0.5, 0], ["Rh", "2g", 0, 0.5, 0.6178], ["Sb", "1c", 0.5, 0.5, 0.5], ["Sb", "1d", 0, 0, 0.5], ["Sb", "2g", 0, 0.5, 0.8651]], "relaxed_in": "r²SCAN", "starting_structure": "a calculated one from the Alexandria database"}, "ground_state": {"method": "r²SCAN", "program": "our DFT code", "energy_above_hull_meV_per_atom": 54, "magnetic_order": "antiferromagnetic"}, "run_times": {"this_property": ["Our DFT code, r²SCAN single point with Bader charges (20 atoms, 256 k-points, spin-polarised): 73 s on 16 vCPUs (AMD EPYC)."]}}